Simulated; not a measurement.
{"formula": "La3SnO6", "space_group": "R-3", "property": "large polarons", "method": {"name": "r²SCAN, by Fröhlich's model and Feynman's solution of it, from the band masses, the Born charges and the vibrations at Γ", "program": "dft", "known_error": "In our tests on six simple semiconductors and halides, the electrons' coupling lay within 20% of the value that follows from measurements in five (listed by Devreese, arXiv:cond-mat/0004497) and was half of it in CuCl (whose measured phonon we took from memory), and holes, edges of d or f bands and compounds of Pb, Bi or Po weren't tested."}, "notes": ["Spin–orbit coupling is left out. Where an edge is made of the levels of Sn, other than s levels, it can change that carrier's mass severalfold, and the other values change with the mass.", "Masses are in electron masses, at the polar phonons' energy from each band edge, and α is the Fröhlich coupling. The model leaves out short-range forces, which can trap a carrier whatever its α.", "Here k is in the reciprocal vectors of the cell that is given.", "The remaining notes are on the crystal's structure and ground state.", "The gap in r²SCAN is typically 20 to 30% too narrow, by our tests."], "caution": "Some of these results are doubtful; see the notes after them.", "structure": {"cell": {"a": 10.299, "c": 11.44}, "sites": [["La", "18f", 0.0394, 0.2662, 0.203], ["Sn", "3a", 0, 0, 0], ["Sn", "3b", 0, 0, 0.5], ["O", "18f", 0.0274, 0.1756, 0.8899], ["O", "18f", 0.0363, 0.2359, 0.4068]], "relaxed_in": "r²SCAN", "starting_structure": "a calculated one from the Alexandria database"}, "values": {"electron_frohlich_coupling": null, "electron_polaron_binding_meV": null, "electron_polaron_mass_m_e": null, "hole_frohlich_coupling": null, "hole_polaron_binding_meV": null, "hole_polaron_mass_m_e": null, "mean_longitudinal_polar_phonon_meV": null}, "ground_state": {"method": "r²SCAN", "program": "dft", "energy_above_hull_meV_per_atom": 104, "magnetic_order": "none"}, "notes_on_the_results": {"notes": ["A vibration at Γ is imaginary, at 114i cm⁻¹, so the crystal would distort. That vibration's kinetic energy is 53% Sn and 44% O.", "ε∞ is 4.31. What follows is for the undistorted crystal, and leaves out any vibration that stays imaginary with the long wave's own field. By the others, 1/ε∞ − 1/ε₀, as a mean over directions, is 0.181. The longitudinal polar modes that screen most lie between 33 and 70 meV. Of all this, only ε∞ counts as a value.", "Electrons, at a point near k = (0.03, 0.01, 0.44): the conductivity mass is 3.5, and α uses ⟨√m⟩² = 4.5. Summed over the polar modes, α is 6.06, and with a mean phonon of 57 meV the length √(ħ/2mω) is 3.9 Å. The polaron is bound by 389 meV, and its mass is 76. With the band's anisotropy, the coupling is taken to add to the polaron's mass as α = 7.53 would in a round band. By direction and band, the masses run from about 1.6 to 11 or more, so one mass stands for them only roughly. The polaron's binding and mass are unsure, since so strongly coupled a carrier may well trap itself and hop, which a large polaron's model doesn't describe. None of these numbers for the electrons counts as a value, since the crystal would distort.", "Holes, at the zone-boundary point k = (0, 1, 0.5): the conductivity mass is 8.5, and α uses ⟨√m⟩² = 11. Summed over the polar modes, α is 9.27, and with a mean phonon of 58 meV the length √(ħ/2mω) is 2.5 Å. The polaron is bound by 692 meV, and its mass is 920. By direction and band, the masses run from about 4.7 to 17 or more, so one mass stands for them only roughly. The polaron's binding and mass are unsure, since so strongly coupled a carrier may well trap itself and hop, which a large polaron's model doesn't describe. None of these numbers for the holes counts as a value, since the crystal would distort."]}, "run_times": {"this_property": ["r²SCAN DFPT Γ-point phonons, permittivity and Born charges with their ground state (20 atoms, 54 k-points, further k-points of its own for the field's response): 74 s on 16 vCPUs (AMD EPYC).", "r²SCAN single point with band energies, 2 runs (20 atoms, 32 k-points): 15 s (bands at 77 k-points) and 35 s (bands at 393 k-points) on 16 vCPUs (AMD EPYC).", "r²SCAN single point with band energies, 2 runs (20 atoms, 32 k-points): 11 s (bands at 1 k-point) and 14 s (bands at 15 k-points) on 4 vCPUs (AMD EPYC).", "Together these used 35 vCPU-minutes."]}}